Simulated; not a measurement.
{"formula": "BiCu6Se6", "space_group": "Pnma", "property": "band gap", "method": {"name": "HSE06, without phonons or spin–orbit coupling", "program": "dft", "known_error": "In our tests HSE06 closed several narrow gaps, of up to 0.3 eV, and an optical one of 0.75 eV. A zero can also be false where the real crystal has a lower symmetry."}, "notes": ["The calculation keeps the crystal's symmetry, so it could miss a gap that needs orbitals or charges to order, or atoms to pair."], "caution": "The crystal's structure or ground state is in some doubt; see the notes after the results.", "structure": {"cell": {"a": 9.626, "b": 3.984, "c": 27.059}, "sites": [["Bi", "4c", 0.1021, 0.25, 0.1402], ["Cu", "4c", 0.0294, 0.25, 0.6151], ["Cu", "4c", 0.0728, 0.25, 0.523], ["Cu", "4c", 0.0826, 0.25, -0.0065], ["Cu", "4c", 0.1614, 0.25, 0.7606], ["Cu", "4c", 0.1738, 0.25, 0.287], ["Cu", "4c", 0.278, 0.25, 0.4454], ["Se", "4c", 0.0243, 0.25, 0.435], ["Se", "4c", 0.1388, 0.25, 0.8999], ["Se", "4c", 0.2146, 0.25, 0.6729], ["Se", "4c", 0.3211, 0.25, 0.8329], ["Se", "4c", 0.3324, 0.25, 0.5341], ["Se", "4c", 0.4808, 0.25, 0.2684]], "relaxed_in": "r²SCAN", "starting_structure": "a measured one from the Crystallography Open Database"}, "values": {"band_gap_eV": 0.0, "band_gap_with_spin_orbit_eV": null}, "ground_state": {"method": "r²SCAN", "program": "dft", "energy_above_hull_meV_per_atom": 28, "band_gap_eV": 0.0, "band_gap_with_spin_orbit_eV": 0.0, "magnetic_order": "none"}, "notes_on_the_results": {"notes": ["HSE06 with spin–orbit coupling wasn't run, since it would probably need more memory than a run is given here.", "The remaining notes are on the crystal's structure and ground state.", "The crystal's relaxation moved far from the starting structure.", "The ground state's Fermi level lies about 0.5 eV below a gap of about 0.3 eV, with 4 holes between them for every 52 atoms."]}, "run_times": {"this_property": ["HSE06 single point with band energies (52 atoms, 10 k-points, bands at 3 k-points): 2.5 min on 32 vCPUs (Intel Xeon).", "HSE06 single point (52 atoms, 10 k-points): 1.8 min on 32 vCPUs (Intel Xeon).", "Together these used 2.3 vCPU-hours."]}}